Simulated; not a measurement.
{"formula": "NiPd4Au2", "space_group": "Cmmm", "property": "orbital make-up of the electronic states", "method": {"name": "r²SCAN, with Löwdin's projections of the states", "program": "our DFT code", "known_error": "In our tests on 61 crystals, our DFT code and VASP agreed within 0.05 eV on a centre and 1 point on a share nine times in ten, but another choice of orbitals often changes a share by 10 to 60% of itself, and typically moves a centre by 0.1 eV, or by 0.3 for an early metal's d and 0.7 for a metal's p."}, "notes": ["Our DFT code projects the states on free atoms' orbitals, made orthogonal by Löwdin's method, and our own script averages over energy, so counts and shares are approximate.", "A shell's centre is the mean energy of the middle 80% of its filled states, over all its element's atoms, and its marks are the means around their 10% and 90% points. Its count includes its share of the bonds, so a formally empty shell has one too.", "Energies are from the Fermi level, and states are counted down to −12 eV. A shell may have gaps between its marks, so its centre is a mean and needn't be a level. Weight in a distant band can pull a mark far out, and the centre too.", "Densities of states are of both spins, and are converged to about 5%, except beside narrow peaks and in dips. Those at the Fermi level are averaged over about 0.1 eV, so beside a steep edge they take in its tail.", "The rest of the states lies in shells that aren't named, such as most elements' outer s, or in no orbital, as between the atoms. Most metals' empty p shells aren't projected on, so their neighbours' counts and shares take in part of that weight.", "These states are calculated without spin–orbit coupling, which would split Au 5d.", "The remaining notes are on the crystal's structure and ground state.", "r²SCAN can give a metal moments that are too large, or that the real one lacks, and can choose the wrong order."], "caution": "The crystal's structure or ground state is in some doubt; see the notes after the results.", "values": {"filled_shells": {"Ni 3d": {"electrons_per_atom": 8.7, "centre_eV": -2.18, "lower_mark_eV": -4.3, "upper_mark_eV": -0.6}, "Pd 4d": {"electrons_per_atom": 9.3, "centre_eV": -2.54, "lower_mark_eV": -4.7, "upper_mark_eV": -0.6}, "Au 5d": {"electrons_per_atom": 9.7, "centre_eV": -4.0, "lower_mark_eV": -5.8, "upper_mark_eV": -1.7}}, "states_at_the_fermi_level_per_eV_per_atom": 0.6, "mean_states_per_eV_per_atom_in_ranges_from_the_fermi_level": {"−1.5 to 0 eV": 1.59, "−0.3 to 0 eV": 0.72, "0 to 0.3 eV": 0.62, "0 to 1.5 eV": 0.42}, "shares_at_the_fermi_level_percent": {"Pd 4d": 56, "Ni 3d": 22, "Au 5d": 5, "the rest": 17}, "states_at_the_fermi_level_per_eV_per_atom_of_its_element": {"Ni 3d": 0.93, "Pd 4d": 0.58, "Au 5d": 0.097}}, "structure": {"cell": {"a": 2.79, "b": 27.7, "c": 2.772}, "sites": [["Ni", "2a", 0, 0, 0], ["Pd", "4i", 0, 0.131, 0], ["Pd", "4j", 0, 0.4404, 0.5], ["Au", "4j", 0, 0.2944, 0.5]], "relaxed_in": "r²SCAN", "starting_structure": "a calculated one from the Alexandria database"}, "ground_state": {"method": "r²SCAN", "program": "our DFT code", "energy_above_hull_meV_per_atom": 45, "magnetic_order": "antiferromagnetic", "kind_of_order_is_decided_in_this_method": false}, "notes_on_the_results": {"notes": ["Within 1.5 eV of the Fermi level the density of states, per eV and atom and averaged over about 0.1 eV, is highest (2.23) at −0.75 eV. Within 1.5 eV of the Fermi level it is lowest (0.26) at the upper end of that range.", "The remaining notes are on the crystal's structure and ground state.", "The magnetic order is undecided, since the lowest states are too close to rank with confidence."]}, "run_times": {"this_property": ["Our DFT code, r²SCAN single point with density of states (14 atoms, 507 k-points, 1,656-point k-mesh for the density of states, spin-polarised): 98 s on 16 vCPUs (AMD EPYC)."]}}